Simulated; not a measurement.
{"formula": "Sr3LaMg4", "space_group": "P4/mmm", "property": "optical response and colour of a metal", "method": {"name": "r²SCAN", "program": "dft", "known_error": "In our tests on 21 metals, its reflectance near 633 nm missed the measured one by 4 percentage points in the median, but by 19 to 28 in copper, TiN and AuAl₂, and in an earlier test by 38 in VN."}, "notes": ["The spectrum is that of independent particles, without local fields or spin–orbit coupling. The free electrons' damping isn't calculated, but taken as 0.1 eV. The transitions between bands are smeared by 0.1 eV, and their lifetimes, which would smooth peaks and dips, are left out.", "A reflectance is a flat surface's at normal incidence, and the colour is that of its mirror reflection in daylight. They and ε are means over polarisations. The film is free-standing and has that mean ε, and the sunlight is AM1.5G. The sphere is far smaller than the wavelength, and a value for a range is a mean over photon energy. The dip is the lowest clear local minimum from 390 to 750 nm, and its place is only rough.", "These are the figures of the magnetic order that is given, and can change much with that order. The plasma energy and colour can be far off if the moments are false. r²SCAN misplaces the f levels of La, so the transitions from or to them are unreliable.", "The lowest plasmon is taken as the first energy at which ε₁ rises through zero with an ε₂ under 2, or under 5 if that zero is sharp. The strongest peak of energy loss can lie far higher. Over 8 eV ε₁ often grazes zero, so the plasmon can be many eV wide, and another zero could have counted. Its energy hasn't been tested against measurement."], "caution": "The crystal's structure or ground state is in some doubt; see the notes after the results.", "values": {"unscreened_plasma_energy_of_free_electrons_eV": 3.15, "least_unscreened_plasma_energy_over_polarisations_eV": 2.35, "polarisation_of_plasmon_and_onset": "across c", "lowest_plasmon_eV": 9.53, "interband_onset_eV": null, "reflectance_percent": {"450 nm": 54, "550 nm": 56, "633 nm": 54, "650 nm": 55}, "permittivity_at_633_nm": {"ε1": -4.6, "ε2": 11}, "dip_in_reflectance": {"wavelength_nm": 410, "reflectance_percent": 51}, "interband_ε2": {"0.5 eV": 84, "0.75 eV": 43, "1 eV": 20, "1.25 eV": 15, "1.5 eV": 15, "2 eV": 11, "3 eV": 6.6, "5 eV": 2.2}, "plasmonic_quality_−ε1/ε2_at_633_nm": 0.4, "colour_CIELAB": {"L*": 79, "a*": -3, "b*": 1, "C*": 3}, "sunlight_absorbed_by_an_opaque_piece_percent": 38, "daylight_through_a_10_nm_film_percent": 37, "width_of_hyperbolic_range_eV": 0.0, "absorption_of_a_small_sphere_in_water_um2_per_um3": {"400 to 700 nm": 30, "700 to 1350 nm": 8.2}, "mean_interband_ε2_from_800_to_2500_nm": 31}, "structure": {"cell": {"a": 4.142, "c": 16.576}, "sites": [["Sr", "1a", 0, 0, 0], ["Sr", "2g", 0, 0, 0.2565], ["La", "1b", 0, 0, 0.5], ["Mg", "2h", 0.5, 0.5, 0.1265], ["Mg", "2h", 0.5, 0.5, 0.3875]], "relaxed_in": "r²SCAN", "starting_structure": "a calculated one from the Alexandria database"}, "ground_state": {"method": "r²SCAN", "program": "dft", "energy_above_hull_meV_per_atom": 39, "magnetic_order": "ferromagnetic", "kind_of_order_is_decided_in_this_method": false}, "notes_on_the_results": {"notes": ["The free electrons' plasma energy is 3.15 eV (3.5 across c and 2.4 along c). The plasmon is given for light polarised across c, where the crystal conducts best. With the transitions between bands, the lowest plasmon lies at 9.53 eV, where that polarisation's ε₁ rises through zero and ε₂, with the free electrons' part, is 0.19.", "For light polarised across c, the ε₂ of the transitions between bands is already over 1 at 0.3 eV, the lowest energy that is looked at, so no onset is given. A clear window, in which it stays under 1 just above the plasmon, is looked for only where the plasmon lies under 5 eV.", "Between 0.5 and 5 eV, a small sphere of it in water absorbs with its most prominent peak at 4.44 eV, where its cross-section for each volume is 172 μm² per μm³ and ε is −2.7 + 2.0i for the polarisation that absorbs most. The sphere's plasmon needs ε₁ near −3.5 and a small ε₂.", "From 0.31 eV to 0.48 eV, ε₁ is negative for one polarisation and positive for another. But to count as hyperbolic it has to be larger in size than ε₂ in both, and no such range is 0.05 eV wide. Within that stretch it comes nearest at 0.40 eV, where ε is −67 + 103i across c and 14 + 112i along c.", "The remaining notes are on the crystal's structure and ground state.", "The magnetic order is undecided, since the lowest states are too close to rank with confidence. DFT often gives a metal weak moments that the real one lacks, so this one's may not be real."]}, "run_times": {"this_property": ["r²SCAN single point with independent-particle optics (8 atoms, 288 k-points, 147 bands, k·p interpolation between the k-points, spin-polarised): 2.9 min on 4 vCPUs (AMD EPYC)."]}}